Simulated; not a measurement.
{"formula": "GaAlSb2", "space_group": "P-4m2", "property": "a dopant's or impurity's charge states, levels and formation energy", "of": {"defect": "B on Al's site"}, "series": ["Guests on Al's site in GaAlSb2 (P-4m2)", "B on Al's site in different crystals"], "results": {"r²SCAN+rVV10": {"method": {"name": "r²SCAN+rVV10 supercell at one k-point, searched from several starting structures in PBEsol, corrected for its size, and set against HSE06's band edges, with the energies of the states that are stable or nearly so from a larger supercell of 96 atoms at four k-points", "program": "VASP 6.6.1 for the supercells and the alignment of the band edges, and our DFT code for the host's permittivities, gap in HSE06 and competing phases, with our own scripts for the search, the relaxations and the size correction", "known_error": "As it's run here, against 16 measured levels of s and p elements on a site (12 in Si or Ge), this method was 0.09 eV off on average, or 7% of the gap (34% at worst), where guessing mid-gap is 31% off. That passed our mark. It gave no value for 2 more. The tests of the method as it's run here weren't blind: the calculation, and our rules for which values count, were refined after results on those cases had been seen, though nothing was fitted to them. Formation energies were checked only for 8 interstitial 3d metals in Si, and were 0.43 eV (16%) from measured ones on average, and mostly too low.", "formation_energies": "They are VASP's, all raised by 0.04 eV, which is our DFT code's difference from it on single points at a charge of 0, each with its own elements. That is because VASP's PAW files here are lighter."}, "values": {"host_band_gap_in_HSE06_eV": 1.09, "stable_charges": [0], "transition_levels": [], "formation_energy_with_fermi_level_at_valence_band_top_eV": {"0": 1.41, "-1": 3.24}, "formation_energy_with_fermi_level_in_mid_gap_eV": 1.41, "growth_for_these_energies": {"favours_the_defect": "most", "chemical_potentials_from_elements_at_0_K_eV": {"B": 0.0, "Al": -0.48}, "in_equilibrium_with": ["elemental Sb", "solid B₆Sb (structure by analogy)", "solid AlSb from the Materials Project"]}}, "bader_charges": {"method": "Bader's partition of r²SCAN+rVV10's density in our DFT code, on VASP's structures and spins, in units of e. They are usually much smaller than formal charges.", "by_the_cell's_charge": {"0": {"guest": -0.32, "atom_that_it_replaces": 1.85, "nearest_neighbours": [{"element": "Sb", "count": 4, "mean_charge": -0.52, "in_the_perfect_crystal": -1.12}]}}}, "second_code": {"method": "Our DFT code repeated the stable states in r²SCAN+rVV10 as single points on VASP's structures and spins, with its own PAW files and its own energies of the elements. It then searched each for a lower electronic state, with the spin free and the atoms held. The structures, the band edges, any change in a larger supercell and any hydrogen-like estimate are taken from the first calculation, so those aren't checked.", "formation_energy_from_the_elements_in_mid_gap": {"VASP_eV": 1.85, "dft_eV": 1.89, "difference_as_percent": 2.3}, "search_by_charge": {"0": "It found no state more than 0.05 eV lower."}}}, "HSE06": {"method": {"name": "HSE06 supercell at one k-point, with the atoms relaxed from where r²SCAN+rVV10 left them after a search in PBEsol, and corrected for its size, with r²SCAN+rVV10's changes of energy in a larger supercell of 96 atoms at four k-points", "program": "Our DFT code, after the semilocal runs in VASP 6.6.1, with our own scripts for the search, the relaxations and the size correction", "known_error": "As it's run here, against 18 measured levels of s and p elements on a site (13 in Si or Ge), this method was 0.08 eV off on average, or 9% of the gap (36% at worst), and mostly too high, where guessing mid-gap is 32% off. That passed our mark. The tests of the method as it's run here weren't blind: the calculation, and our rules for which values count, were refined after results on those cases had been seen, though nothing was fitted to them."}, "values": {"host_band_gap_eV": 1.09, "stable_charges": [0], "transition_levels": []}}, "DD-RSH-CAM": {"method": {"name": "DD-RSH-CAM supercell at one k-point, with the atoms relaxed from where r²SCAN+rVV10 left them after a search in PBEsol, and corrected for its size, with r²SCAN+rVV10's changes of energy in a larger supercell of 96 atoms at four k-points", "program": "Our DFT code, after the semilocal runs in VASP 6.6.1, with our own scripts for the search, the relaxations and the size correction", "known_error": "As it's run here, against 16 measured levels of s and p elements on a site (13 in Si or Ge), this method was 0.10 eV off on average, or 10% of the gap (42% at worst), and mostly too high, where guessing mid-gap is 31% off. That passed our mark. It gave no value for 2 more. The tests of the method as it's run here weren't blind: the calculation, and our rules for which values count, were refined after results on those cases had been seen, though nothing was fitted to them."}, "values": {"host_band_gap_eV": 1.16, "stable_charges": [0], "transition_levels": []}}}, "agreement": "The functionals r²SCAN+rVV10, HSE06 and DD-RSH-CAM agree that this defect stays neutral, with no donor or acceptor level. These results aren't independent: the hybrids start from r²SCAN+rVV10's structures and spins, or from each other's, and try no other charge, and r²SCAN+rVV10 takes HSE06's band edges.", "formation_energy_from_the_elements_in_mid_gap": {"about": "The guest comes from its element at 0 K, and any atom that it replaces returns to its own, so no compound limits their chemical potentials. The Fermi level is in the middle of HSE06's gap, and each method has its own lowest charge there. The elements have r²SCAN's structures and magnetic orders in each method, but for weak moments and moves worth under 0.05 eV, and any change that r²SCAN found in a larger supercell is added in each. Unless it's noted otherwise, the r²SCAN and rev-vdW-DF2 values are VASP's, shifted by our DFT code's difference from it on single points in r²SCAN. The HSE06 value comes from the same code and supercells as its levels, with no dispersion forces. The rev-vdW-DF2 value comes from single points in VASP on r²SCAN's structures and spins, at each charge within 0.5 eV of the lowest in r²SCAN. HSE06's and rev-vdW-DF2's formation energies haven't been checked against measurements.", "r²SCAN+rVV10": {"program": "VASP, shifted towards our DFT code", "charge": 0, "energy_eV": 1.89}, "HSE06": {"program": "our DFT code", "charge": 0, "energy_eV": 1.95, "by_charge_with_fermi_level_at_valence_band_top_eV": {"0": 1.95}}, "rev-vdW-DF2": {"program": "VASP, shifted towards our DFT code", "charge": 0, "energy_eV": 1.64}, "agreement": {"on_the_sign": "they agree", "spread_eV": 0.31, "spread_as_percent_of_the_mean_size": 17}}, "explaining_quantities": {"about": "These are for the first supercell, and the charges that came out stable, except those whose energy is only an estimate. Each functional relaxes from the last one's structure, and stops once it's predicted to gain under 8 meV more (16 in r²SCAN, after its first step), so distances may be a few hundredths of an Å off its own minimum, or still the last one's. One k-point can split bonds that should be equal, by as much as 6% for a soft centre in a narrow gap, and so a splitting of that size doesn't show a real distortion. A guest's move off its site may be false too. Orbitals are Kohn–Sham ones at the supercell's one k-point, which misses the band edges, and count from that functional's own valence-band top with no correction for the cell's charge, so they aren't transition levels. The nearest atoms needn't all be bonded.", "host_band_edges_on_r²SCAN+rVV10's_structure_with_the_mean_potentials_aligned": {"r²SCAN+rVV10": {"valence_band_top_eV": 0.0, "conduction_band_bottom_eV": 0.73}, "HSE06": {"valence_band_top_eV": -0.23, "conduction_band_bottom_eV": 0.86}}, "host_static_permittivity_in_r²SCAN_principal_values": [13.6, 13.6, 13.6], "r²SCAN+rVV10": {"moments_and_shares": "within VASP's atomic spheres", "nearest_atoms_of_the_replaced_atom_Å": {"Sb": [2.66, 2.66, 2.66, 2.66]}, "by_charge": {"0": {"no_atom_moved_in_this_functional": true, "nearest_atoms_Å": {"Sb": [2.34, 2.35, 2.36, 2.36]}, "guest_off_its_site_Å": 0.01, "largest_move_of_a_host_atom_Å": 0.32, "the_cell's_moment_μB": 0, "highest_filled_orbital": {"eV": -0.14, "percent_on_the_guest": 1}, "lowest_empty_orbital": {"eV": 1.42, "percent_on_the_guest": 1}}}}, "HSE06": {"moments_and_shares": "Hirshfeld's and Voronoi's, in our DFT code", "nearest_atoms_of_the_replaced_atom_Å": {"Sb": [2.65, 2.65, 2.66, 2.66]}, "by_charge": {"0": {"no_atom_moved_in_this_functional": true, "nearest_atoms_Å": {"Sb": [2.34, 2.34, 2.36, 2.36]}, "guest_off_its_site_Å": 0.01, "largest_move_of_a_host_atom_Å": 0.32, "the_cell's_moment_μB": 0, "highest_filled_orbital": {"eV": -0.17, "percent_on_the_guest": 1}, "lowest_empty_orbital": {"eV": 1.79, "percent_on_the_guest": 2}}}}, "DD-RSH-CAM": {"moments_and_shares": "Hirshfeld's and Voronoi's, in our DFT code", "nearest_atoms_of_the_replaced_atom_Å": {"Sb": [2.65, 2.65, 2.65, 2.65]}, "by_charge": {"0": {"no_atom_moved_in_this_functional": true, "nearest_atoms_Å": {"Sb": [2.34, 2.34, 2.35, 2.35]}, "guest_off_its_site_Å": 0.01, "largest_move_of_a_host_atom_Å": 0.32, "the_cell's_moment_μB": 0, "highest_filled_orbital": {"eV": -0.16, "percent_on_the_guest": 1}, "lowest_empty_orbital": {"eV": 1.78, "percent_on_the_guest": 2}}}}}, "structure": {"host": {"relaxed_in": "r²SCAN+rVV10", "relaxed_by": "our DFT code", "cell": {"a": 4.338, "c": 6.129}, "sites": [["Ga", "1a", 0, 0, 0], ["Al", "1c", 0.5, 0.5, 0.5], ["Sb", "2g", 0, 0.5, 0.2487]], "starting_structure": "an ordered model of a disordered alloy, made by putting other elements into a structure from the Materials Project or the Crystallography Open Database and relaxing it with the learned potential PET-OMat"}, "defect_in_r²SCAN+rVV10": {"supercell_vectors_Å": [[-4.338, -8.677, -6.129], [4.338, -8.677, 6.129], [-8.677, 4.338, 6.129]], "the_16_nearest_atoms_from_the_guest_by_charge_Å": {"0": [["Sb", 0.0, 1.93, 1.33], ["Sb", 0.0, -1.94, 1.33], ["Sb", -1.93, 0.01, -1.36], ["Sb", 1.93, 0.0, -1.36], ["Ga", 2.13, 2.1, 2.98], ["Ga", -2.13, 2.12, 2.98], ["Ga", -2.12, -2.12, 2.98], ["Ga", 2.13, -2.12, 2.98], ["Ga", -2.11, -2.13, -3.0], ["Ga", 2.12, -2.12, -2.99], ["Ga", -2.11, 2.14, -2.99], ["Ga", 2.13, 2.13, -3.0], ["Al", -4.26, 0.02, 0.03], ["Al", 4.28, -0.02, -0.03], ["Al", 0.02, 4.29, -0.02], ["Al", -0.01, -4.3, -0.02]]}}}, "notes": {"on all the methods": ["Charges from +2 to −2 were calculated, in a supercell of 48 atoms whose images lie 11.5 Å apart. There, at one mean-value k-point, away from Γ, VASP relaxed 20 defect structures with PBEsol, and then, with r²SCAN+rVV10, the best at each charge that the defect held. A relaxation stops, often at its first step in the second functional, once it is predicted to gain under 4 meV more in the first or 8 meV in the second (16 after its first step), and that gain is counted. One that runs out of steps may have up to 50 meV left. The size correction (after Kumagai and Oba) uses a static permittivity of 13.6. Of the structures in PBEsol, 4 began from random distortions, at a charge of 0. Where PBEsol left other forms near the best there, the lowest few were relaxed in r²SCAN+rVV10 too. That stage found no clearly lower state that is counted.", "An electron that might trap itself beside it wasn't sought.", "Only the nearest neighbours are listed, so longer bonds may be left out.", "Every value leaves out spin–orbit coupling, which in r²SCAN+rVV10 narrows the host's gap by 0.21 eV (28%).", "The host was relaxed with its symmetry kept. On a coarser k-mesh that both codes took, VASP's gap with the supercell's PAW files differs from our DFT code's in HSE06 by +0.032 eV (+2.9%), and in DD-RSH-CAM by +0.132 eV (+11.2%). The conduction-band bottom is set by our DFT code's gap, so depths below it from VASP's cells would change by as much against VASP's own.", "DD-RSH-CAM's share of exact exchange comes from the electronic permittivity in r²SCAN, and wasn't made self-consistent. Fitted to the screening in the random-phase approximation on r²SCAN's bands, its inverse range is 1.15 Å⁻¹.", "The search can still miss a lower structure. In 91 settled defects of a random sample, twelve further random starting structures at each charge that they held lowered the least energy at some Fermi level by over 0.1 eV in 11, in r²SCAN's first supercell. The median of those falls was 0.4 eV (17% of the gap), and the largest 1.9 eV. Counting unstable charges too, 27 of 424 states fell by over 0.1 eV. This record's values include no such further random structures.", "To scale any error here, 0.1 eV is 9.1% of this crystal's gap in HSE06. The tests and other runs of ours that the methods' notes cite mostly used earlier builds of the programs."], "on r²SCAN+rVV10": ["Aligned by the mean electrostatic potential, HSE06's valence-band top lies 0.23 eV below r²SCAN+rVV10's, and its conduction-band bottom 0.13 eV above r²SCAN+rVV10's, whose gap is 0.73 eV with the supercell's settings. Unless it is said below, a deep level stays put while those edges move, so its depth changes by that edge's shift.", "With r²SCAN+rVV10, VASP also relaxed the states that are stable or nearly so in a larger supercell, of 96 atoms whose images lie 15.0 Å apart, and corrected them likewise. That changed their energies by −0.02 eV at 0. In that cell they and the perfect crystal were last relaxed with four k-points in place of one, which by itself changed their energies by up to 0.01 eV. The results include those changes, while the structures are the first cell's. Any other charge takes the change of the nearest one that was repeated. Counting from the valence-band top, the first cell alone gave no level in the gap.", "The defect is neutral at every Fermi level, with no level in the gap.", "At a charge of 0, it has 4 Sb at 2.35 Å, where Al had 4 Sb at 2.66 Å.", "These energies put the crystal 4 meV per atom above its competing phases of other formulas, which is within the functional's error, so it is taken as level with them, which narrows the chemical potentials' range or fixes them.", "With the Fermi level at the valence-band top, the formation energy is 5.25 eV at a charge of −2. By these runs that charge is never stable, and in a larger cell the defect may not keep it.", "At a charge of −1, where it isn't stable, the last carriers may be the band's own, which only so small a cell holds near the defect.", "The chemical potentials rest on energies at 0 K in r²SCAN+rVV10, by our DFT code, of the elements, the host and any competing phases, each relaxed within its symmetry and searched for lower magnetic states in small cells. Those phases were picked from lists of known and predicted crystals by earlier calculations and learned potentials' estimates, so one may have been missed. Unmeasured cells that seem to be only the host with a little of the guest weren't counted.", "The potentials depend on a compound of which our lists have no measured structure. If it isn't really so stable, the defect would usually cost less."], "on HSE06": ["Our DFT code then relaxed the perfect cell and three of the defect's structures in HSE06, on the same lattice but without dispersion forces. The perfect cell's atoms moved by up to 0.01 Å, which gained 0.00 eV, and the defect's structures were given the same moves beforehand. The valence-band top and the gap of 1.09 eV are HSE06's by our DFT code for the crystal's own cell, whose atoms were relaxed likewise, but on a k-mesh and with its symmetry kept. That hardly changed the gap.", "At each structure's end our DFT code searched for a lower electronic state, with the net spin free. The atoms were held in that search, so it can miss a state that is lower only once they have moved. For the states that count it found none more than 0.03 eV lower.", "With r²SCAN+rVV10, VASP also relaxed the states that are stable or nearly so in a larger supercell, of 96 atoms whose images lie 15.0 Å apart, and corrected them likewise. That changed their energies by −0.02 eV at 0. In that cell they and the perfect crystal were last relaxed with four k-points in place of one, which by itself changed their energies by up to 0.01 eV. HSE06 wasn't run in that cell, and its energies at those charges are given the same changes. Any other charge takes the change of the nearest one that was repeated.", "The defect is neutral at every Fermi level, with no level found in the gap. No positive state was found to be stable in the gap. No negative state was found to be stable in the gap.", "Counting from the valence-band top, the study from r²SCAN+rVV10's energies, in the same gap, has no level in the gap.", "At a charge of 0, it has 4 Sb at 2.35 Å, where Al had 4 Sb at 2.66 Å.", "In HSE06 some of the charge is in a band at a charge of −1, so that state is left out.", "The defect's own relaxation in HSE06 gained 0.00 eV at 0 and 0.00 eV at −2."], "on DD-RSH-CAM": ["Our DFT code then relaxed the perfect cell and three of the defect's structures in DD-RSH-CAM, on the same lattice but without dispersion forces. The perfect cell's atoms moved by up to 0.02 Å, which gained 0.02 eV, and the defect's structures were given the same moves beforehand. The valence-band top and the gap of 1.16 eV are DD-RSH-CAM's by our DFT code for the crystal's own cell, whose atoms were relaxed likewise, but on a k-mesh and with its symmetry kept. That narrowed the gap by 0.01 eV. DD-RSH-CAM's share of exact exchange falls from 100% at short range to 8% at long range, which is the inverse of the crystal's electronic permittivity, and is half way between at 0.4 Å.", "At each structure's end our DFT code searched for a lower electronic state, with the net spin free. The atoms were held in that search, so it can miss a state that is lower only once they have moved. For the states that count it found none more than 0.03 eV lower.", "With r²SCAN+rVV10, VASP also relaxed the states that are stable or nearly so in a larger supercell, of 96 atoms whose images lie 15.0 Å apart, and corrected them likewise. That changed their energies by −0.02 eV at 0. In that cell they and the perfect crystal were last relaxed with four k-points in place of one, which by itself changed their energies by up to 0.01 eV. DD-RSH-CAM wasn't run in that cell, and its energies at those charges are given the same changes. Any other charge takes the change of the nearest one that was repeated.", "The defect is neutral at every Fermi level, with no level found in the gap. No positive state was found to be stable in the gap. No negative state was found to be stable in the gap.", "Counting from the valence-band top, the study from r²SCAN+rVV10's energies, in HSE06's gap of 1.1 eV, has no level in the gap.", "At a charge of 0, it has 4 Sb at 2.34 Å, where Al had 4 Sb at 2.65 Å.", "In DD-RSH-CAM some of the charge is in a band at a charge of −1, so that state is left out.", "The defect's own relaxation in DD-RSH-CAM gained 0.00 eV at 0 and 0.01 eV at −2."]}, "run_times": ["HSE06 single point, with a search for lower states, in our DFT code (48 atoms): 144 s on 8 vCPUs (AMD EPYC).", "HSE06 relaxation, with a search for lower states, in our DFT code, 4 runs (48 atoms): 100 to 214 s each on 8 vCPUs (AMD EPYC, Intel Xeon).", "HSE06 band edges of the host in our DFT code (4 atoms): 7 s on 16 vCPUs (AMD EPYC).", "HSE06 relaxation of the host's own cell in our DFT code (4 atoms): 20 s on 8 vCPUs (Intel Xeon).", "HSE06 band edges of the host in our DFT code (4 atoms): 28 s on 8 vCPUs (Intel Xeon).", "DD-RSH-CAM single point, with a search for lower states, in our DFT code (48 atoms): 256 s on 8 vCPUs (AMD EPYC).", "DD-RSH-CAM relaxation, with a search for lower states, in our DFT code, 4 runs (48 atoms): 158 to 334 s each on 8 vCPUs (AMD EPYC).", "DD-RSH-CAM band edges of the host in our DFT code (4 atoms): 7 s on 16 vCPUs (AMD EPYC).", "DD-RSH-CAM relaxation of the host's own cell in our DFT code (4 atoms): 11 s on 8 vCPUs (AMD EPYC).", "DD-RSH-CAM band edges of the host in our DFT code (4 atoms): 43 s on 8 vCPUs (Intel Xeon).", "HSE06 single point of a reference in our DFT code, 2 runs (1 to 12 atoms): 11 to 18 s each on 8 vCPUs (AMD EPYC).", "r²SCAN+rVV10 single point, with a search for lower states, in our DFT code, 2 runs (48 atoms): 54 to 113 s each on 8 vCPUs (AMD EPYC, Intel Xeon).", "r²SCAN+rVV10 single point of a reference in our DFT code, 2 runs (1 to 12 atoms): 3 to 4 s each on 8 vCPUs (AMD EPYC)."]}